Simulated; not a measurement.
{"formula": "V5Ru4Ir", "space_group": "P4/mmm", "property": "magnetic ordering temperature, exchange couplings and magnons", "method": {"name": "r²SCAN linear response, with a classical Monte Carlo", "program": "The DFT code and UppASD 6.0.2"}, "notes": ["The spins are turned slightly, with all the electrons free to relax, and the energy is mapped on E = −Σ J e·e over pairs of unit vectors, so a positive J favours parallel spins.", "The Curie–Weiss temperature is much rougher than an ordering temperature, and can have the wrong sign where couplings compete.", "A coupling's neighbours are the number of such pairs that an atom of its first site has, on average.", "An element's sites are numbered as they come in the structure.", "The values leave out spin–orbit coupling.", "The remaining notes are on the crystal's structure and ground state.", "r²SCAN can give a metal moments that are too large, or that the real one lacks, and can choose the wrong order."], "caution": "Some of these results are doubtful; see the notes after them.", "values": {"curie_temperature_K": 142, "mean_field_temperature_K": 275, "curie_weiss_temperature_K": 160, "model_keeps_the_order": true, "magnon_bandwidth_meV": 421, "mean_spins_with_what_they_induce_μB": {"V1": 0.83, "V2": 0.35, "V3": 0.84}, "chief_couplings": [{"pair": "V1–V1", "distance_Å": 2.9, "neighbours": 4, "spins": "parallel", "J_meV": 20.6}, {"pair": "V2–V2", "distance_Å": 2.9, "neighbours": 4, "spins": "parallel", "J_meV": 4.6}, {"pair": "V3–V3", "distance_Å": 2.9, "neighbours": 4, "spins": "parallel", "J_meV": 9.6}, {"pair": "V3–V3", "distance_Å": 3.45, "neighbours": 1, "spins": "parallel", "J_meV": 1.5}, {"pair": "V3–V3", "distance_Å": 4.1, "neighbours": 4, "spins": "parallel", "J_meV": -2.8}, {"pair": "V3–V3", "distance_Å": 5.36, "neighbours": 4, "spins": "parallel", "J_meV": 4.6}, {"pair": "V3–V3", "distance_Å": 5.8, "neighbours": 4, "spins": "parallel", "J_meV": -6.1}, {"pair": "V1–V2", "distance_Å": 3.15, "neighbours": 2, "spins": "opposed", "J_meV": -0.41}, {"pair": "V2–V3", "distance_Å": 3.2, "neighbours": 1, "spins": "opposed", "J_meV": -2.7}, {"pair": "V2–V3", "distance_Å": 4.32, "neighbours": 4, "spins": "opposed", "J_meV": -1.8}]}, "structure": {"cell": {"a": 2.898, "c": 16.156}, "sites": [["V", "1a", 0, 0, 0], ["V", "2g", 0, 0, 0.195], ["V", "2g", 0, 0, 0.3931], ["Ru", "2h", 0.5, 0.5, 0.0978], ["Ru", "2h", 0.5, 0.5, 0.2864], ["Ir", "1d", 0.5, 0.5, 0.5]], "relaxed_in": "r²SCAN", "starting_structure": "a calculated one from the Alexandria database"}, "ground_state": {"method": "r²SCAN", "program": "dft", "energy_above_hull_meV_per_atom": 82, "magnetic_order": "ferrimagnetic", "kind_of_order_is_decided_in_this_method": false}, "notes_on_the_results": {"notes": ["In this calculation it is a metal. The moment on Ru2 (0.10 μB) counts as induced, and not as a spin. Induced moments are by Hirshfeld's partitioning.", "All of one atom's couplings add up to: V1 +79.7, V2 +29.3, V3 +34.7 meV. In such a sum each counts as positive where it favours this order. The model fades them out between 12 and 24 Å, and each sum is of the faded ones, though the chief couplings are given whole. Couplings that aren't listed change these sums markedly. In the model, parallel spins lie 3.8 meV per spin above this order, with the structure held.", "This order isn't quite stable in the model, but cooling it in UppASD finds nothing that is lower by a thousandth of its energy. But the DFT code, with all the couplings that its k-mesh gives and none faded out, warned that the order is unstable. So it is doubtful that the order holds, though the model keeps it.", "Near its ordering temperature its more weakly coupled spins have lost most of their order, which loosens the ties among the rest. So that temperature is from a second Monte Carlo, on a larger sample that is shaped for the stiffness left there. It is only an estimate, and may be the temperature at which the order spreads across one of that sample's layers. Moments this small change their size as they turn, which the model leaves out, so the temperatures may be wrong by a factor of two or more. Couplings that oppose this order cancel 55% of those that favour it. The Monte Carlo's figure is sensitive to errors in that share. In a ferrimagnet the Curie–Weiss temperature describes only the susceptibility far above the transition, and says little about the transition itself.", "The magnons are from linear spin-wave theory without anisotropy, and some spins twist almost freely, at least in one direction, so no stiffness is given for the long waves. The higher magnons would be broadened by the electrons' spin flips. The model holds these small moments at a fixed size, so its magnons may be far off.", "The response is on a k-mesh of 867 points, with a smearing of 0.1 eV.", "A metal's distant couplings converge slowly. In our test on 142 metals of up to 16 atoms, by the force theorem, a k-mesh 1.5 times as fine, with the couplings faded out by 36 Å, changed the mean-field temperature by a median 1%. It changed those stiffnesses and magnon speeds that we would give as values by a median 3%, and one in ten by over 14%, and it reversed the order's stability against small turns in 9 of the metals.", "The remaining notes are on the crystal's structure and ground state.", "The magnetic order is undecided, since the lowest states are too close to rank with confidence."]}, "run_times": {"this_property": ["r²SCAN single point (10 atoms, 100 k-points, spin-polarised, light settings): 31 s on 4 vCPUs (Intel Xeon).", "r²SCAN single point with exchange couplings (10 atoms, 867 k-points, spin-polarised): 25 min on 16 vCPUs (Intel Xeon).", "UppASD, classical Heisenberg Monte Carlo temperature scan with the model's ground state and spin waves (5 spins and 5,261 couplings per cell, supercells of some thousands of spins): 21 min on 4 vCPUs (AMD EPYC).", "UppASD, classical Heisenberg Monte Carlo temperature scan on a larger sample (a supercell of some tens of thousands of spins): 12 min on 16 vCPUs (AMD EPYC).", "Together these used 11 vCPU-hours."]}}